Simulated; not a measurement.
{"material": "P6₃/mmc Re(0001) on P4/mmm NbIr(101)", "family": "joints between two conductors", "design": {"substrate": "NbIr", "film": "Re", "fit": 1}, "method": "One abrupt interface between two stoichiometric slabs in vacuum, at 0 K, with the film strained to the substrate. Indices are on the axes of each space group's standard setting. Each crystal was relaxed beforehand in r²SCAN+rVV10 in VASP. The learned potential PET-MAD ranked its faces and endings, and with D3 chose the arrangement, and but for magnetic metals and some other magnets set the film's thinning and inner displacements and each slab's far face, which DFT holds as they are. r²SCAN+rVV10 in our DFT code (PAW, 480 eV, dipole correction) relaxed up to 6 Å on each side of the interface, and the same atoms of each slab alone, for up to three pairs of endings. The values are those of the pair with the highest work of separation less the cost of its two cuts, which is the potential's less what the bare slabs gain in DFT.", "check_against_measurements": {"summary": "The works were compared with published values for 30 pairs. The 6 pairs of solid elements, whose values rest on estimated surface energies, were 0.27 J/m² off (root mean square), but the 24 of a metal on a carbide, nitride or boride, mostly measured as liquid drops and then raised by 28% (the median by which the solid metals' calculated surface energies exceed their liquids' measured surface tensions), were 1.3 J/m² too high on average, and their differences hardly beat predicting none (1.15 against 1.26 J/m²). The work functions of 41 faces, nearly all of elements, were 0.31 eV off, and 0.11 eV too low on average. Works between other compounds, and the distance, are unchecked. About a fifth of the library was added after this comparison: most of its magnets, ordered alloys and semimetals, every crystal of over 24 atoms, and those with Pr, Nd or a noble gas.", "properties": {"work of separation": {"bar": "missed, with an error in a change of 1.18 J/m², against a bar of 0.45 and 1.44 for predicting no change", "least_change_taken_as_resolved": "1.45 J/m²"}, "contact potential": {"bar": "missed, with an error in a change of 0.41 eV, against a bar of 0.30 and 0.82 for predicting no change", "least_change_taken_as_resolved": "0.45 eV"}}}, "warnings": ["Nothing tests how far the two crystals would react in time, or whether this interface could be grown. Other faces, endings or oxygen contents can give very different values."], "substrate": {"formula": "NbIr", "space_group": "P4/mmm", "lattice_lengths_A": [2.853, 2.853, 3.857], "face": "(101)", "cells_in_the_ending": 1, "outer_planes_before_relaxing": "NbIr, NbIr at 2.3 Å", "on_the_relaxed_bare_face": "each element's outermost atom lies at a depth of 0.0 Å for Nb and 0.2 Å for Ir", "bare_work_function_eV": 4.39}, "film": {"formula": "Re", "space_group": "P6_3/mmc", "lattice_lengths_A": [2.751, 2.751, 4.448], "face": "(0001)", "cells_in_the_ending": 1, "outer_planes_before_relaxing": "Re, Re at 2.2 Å", "note": "The lattice lengths are the unstrained crystal's, and the bare levels the strained film's.", "bare_work_function_eV": 4.94}, "fit": "2 cells of Re(0001) on 1 of NbIr(101), with [11-20] along [010], in 13.7 Å² and 24 atoms; the film is strained by +3.7% and +0.7% in the plane and −1.4% along its normal", "values": {"work_of_separation_J_per_m2": 5.5, "shortest_distance_across_A": 2.7, "contact_potential_eV": 0.55}, "standard_errors": {}, "definitions": {"work_of_separation_J_per_m2": "The energy to part the interface into two relaxed slabs, with the film still strained.", "shortest_distance_across_A": "The shortest distance between an atom of the substrate and one of the film.", "contact_potential_eV": "The film's work function less the substrate's, on the bare faces that join."}, "search": ["the learned potential PET-MAD, with D3's dispersion, relaxed 32 placings, and has a work of separation of 6.09 J/m² for this one", "NbIr ends, before relaxing and in one cell of its face, in NbIr, NbIr at 2.3 Å", "Re ends, before relaxing and in one cell of its face, in Re, Re at 2.2 Å", "NbIr's (101) is (111) on the fcc-like axes that are often used for it"], "other_endings": [], "bonding": "shortest distance across 2.70 Å (Re–Ir, the film's atom first); contacts within 1.17 times their covalent radii and 0.7 Å of both atoms' shortest: Re–Ir 21.9 per nm² at 2.70–2.84 Å, Re–Nb 21.9 per nm² at 2.81–2.87 Å", "structure": {"cell_A": [[2.853, 0.0, 0.0], [0.0, 4.797, 0.0], [0.0, 0.0, 38.4]], "symbols": "Nb Ir Nb Ir Nb Ir Nb Ir Nb Ir Nb Ir Re Re Re Re Re Re Re Re Re Re Re Re", "substrate_atoms": 12, "positions_from_the_learned_potential_A": [[0.0, 0.37, 6.86], [1.43, 2.77, 7.06], [2.85, 2.82, 9.31], [1.43, 0.45, 9.09], [0.0, 4.51, 11.53], [1.43, 2.11, 11.53], [0.0, 1.4, 13.82], [1.43, 3.8, 13.82], [0.0, 3.14, 16.12], [1.43, 0.74, 16.13], [0.01, 0.12, 18.44], [1.43, 2.49, 18.43], [0.0, 0.03, 31.54], [1.43, 0.81, 29.47], [0.01, 0.03, 27.23], [1.43, 0.82, 25.07], [0.0, 0.02, 22.83], [1.43, 0.82, 20.74], [1.43, 2.43, 31.54], [0.0, 3.21, 29.47], [1.43, 2.43, 27.23], [0.0, 3.21, 25.06], [1.43, 2.44, 22.87], [0.0, 3.22, 20.65]], "relaxed_positions_A": [[0.0, 0.37, 6.86], [1.43, 2.77, 7.06], [2.85, 2.82, 9.31], [1.43, 0.45, 9.09], [0.0, 4.51, 11.53], [1.43, 2.11, 11.53], [0.0, 1.4, 13.82], [1.43, 3.8, 13.82], [0.0, 3.07, 16.11], [1.43, 0.69, 16.12], [0.0, 0.02, 18.39], [1.43, 2.39, 18.47], [-0.0, -0.02, 31.55], [1.43, 0.76, 29.48], [0.0, -0.02, 27.24], [1.43, 0.75, 25.09], [0.0, -0.03, 22.84], [1.43, 0.73, 20.77], [1.43, 2.38, 31.55], [0.0, 3.16, 29.48], [1.43, 2.37, 27.24], [0.0, 3.16, 25.11], [1.43, 2.37, 22.85], [0.0, 3.12, 20.63]], "largest_force_eV_per_A": 0.071}, "run_times": ["structure search with the learned potential PET-MAD and D3 (24 atoms): 59 s on 16 vCPUs (AMD EPYC).", "r²SCAN+rVV10 relaxation of a slab in our DFT code, 3 runs (12 to 24 atoms): 21 to 38 s each on 16 vCPUs (AMD EPYC).", "r²SCAN+rVV10 single point of a slab in our DFT code, 3 runs (12 to 24 atoms): 10 to 34 s each on 16 vCPUs (AMD EPYC)."]}